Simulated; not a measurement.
{"formula": "Sn(SeO3)2", "space_group": "P2_1/c", "property": "band gap's change with temperature", "method": {"name": "the non-adiabatic theory of Allen, Heine and Cardona, with r²SCAN's electrons and harmonic phonons from displaced atoms in a supercell", "program": "VASP 6.6.1, with our DFT code for the Born charges and the electronic permittivity; UPET 0.3.1 for the learned potentials; phonopy 4.13.0 to test the phonons; and our own scripts for the force constants, the longest polar waves and Fröhlich's estimate", "known_error": "In our tests on tetrahedral group IV, III–V and II–VI semiconductors, 12 slopes near 300 K were typically 12% off measurement, mostly too gentle, and 15 zero-point shifts 40% off (most against the values in Miglio et al., arXiv:2011.12765), mostly too large in size, but other crystals may err far more: in LiH the method missed nearly all of the gap's measured fall from 0 to 300 K."}, "notes": ["Each shift, and each change of the cell, is from the static crystal, whose atoms are at rest. A band edge's shift is positive upward in energy. The edges' wave vectors are the ground state's, and a real or warm crystal may order its valleys otherwise. Excitons, spin–orbit coupling and the phonons' anharmonicity are left out.", "The phonons were calculated in one supercell, of 72 atoms and with one wave vector for its electrons, and interpolated to a mesh of 16×10×10, with a correction for longer polar waves.", "A broadening of the levels by 20 meV leaves the polar phonons' part of the slope unsure by about 20%, and usually too steep.", "The real gap of some compounds of divalent Sn widens with warming. If this is such a crystal, even the slope's sign may be wrong. After our tests, and with our DFT code, this method gave PbTe +0.03 meV/K in all and −0.08 at a fixed lattice, against a measured +0.3 to +0.5 (quoted in arXiv:1809.02643).", "Fröhlich's binding, αħω, is what the field of the polar phonons alone would give a carrier at its band edge, and is only for comparison. Its mass is the square of the mean of √m over directions and over the edge's bands, a polar phonon's energy from the edge.", "A band edge's k is in the reciprocal vectors of the cell that is given.", "The remaining notes are on the crystal's structure and ground state.", "The gap in r²SCAN is typically 20 to 30% too narrow, by our tests."], "caution": "Some of these results are doubtful; see the notes after them.", "structure": {"cell": {"a": 4.809, "b": 8.595, "c": 7.032, "beta": 111.4}, "sites": [["Sn", "2a", 0, 0, 0], ["Se", "4e", 0.3615, 0.1506, 0.6878], ["O", "4e", 0.0825, 0.0642, 0.7429], ["O", "4e", 0.2779, 0.1571, 0.198], ["O", "4e", 0.3496, 0.6536, 0.5798]], "relaxed_in": "r²SCAN", "starting_structure": "a calculated one from the Materials Project"}, "values": {"slope_at_300_K_meV_per_K": null, "zero_point_shift_meV": null, "shift_at_300_K_meV": null, "change_from_0_to_300_K_meV": null, "band_gap_at_300_K_in_r²SCAN_eV": null, "by_vibrations_at_a_fixed_lattice": {"slope_at_300_K_meV_per_K": -1.18, "zero_point_shift_meV": -538, "shift_at_300_K_meV": -781}, "valence_edge_at_a_fixed_lattice": {"at": "Γ", "slope_at_300_K_meV_per_K": 0.56, "zero_point_shift_meV": 274, "shift_at_300_K_meV": 390}, "conduction_edge_at_a_fixed_lattice": {"at": "a point near k = (0.34, 0, 0.28)", "slope_at_300_K_meV_per_K": -0.62, "zero_point_shift_meV": -264, "shift_at_300_K_meV": -391}, "frohlich_coupling": {"hole": 8.2, "electron": 4.0}, "frohlich_binding_meV": {"hole": 330, "electron": 159}, "frohlich_mass_m_e": {"hole": 4.5, "electron": 1.0}, "mean_electronic_permittivity": 3.3, "mean_static_permittivity": 9.2, "mean_polar_phonon_meV": 40, "mean_phonon_meV": 46, "rms_displacement_along_one_axis_pm": {"O": {"0 K": 6.6, "300 K": 13.5}, "Se": {"0 K": 4.0, "300 K": 9.7}, "Sn": {"0 K": 3.4, "300 K": 9.0}}}, "ground_state": {"method": "r²SCAN", "program": "our DFT code", "energy_above_hull_meV_per_atom": 0, "band_gap_eV": 4.0, "band_gap_with_spin_orbit_eV": 4.0, "magnetic_order": "none"}, "notes_on_the_results": {"notes": ["The crystal distorts, or has imaginary modes at rest or under a slight strain, in the learned potential PET-OMAD, which relaxes the structure in place of DFT.", "The thermal expansion is left out, since in the learned potential PET-MAD, which relaxes the structure in place of DFT, some modes change so steeply with strain that the approximation fails by 300 K, as it does near a soft mode or in a very anharmonic crystal.", "Taken at face value it gives a mean linear coefficient of 26.9 × 10⁻⁶/K.", "Without the expansion there are no totals, and the values at a fixed lattice aren't those of a real crystal.", "Halving that mesh moves the shifts at 0 and 300 K by 14 and 12 meV, and the slope by 0.09 meV/K.", "A hole couples so strongly that it may well trap itself, which this theory leaves out.", "The conduction edge's shift was taken 0.07 Å⁻¹ from it, at the nearest point that the sums' meshes hold, which makes it less sure.", "A few long sound waves come out imaginary or next to zero from the interpolation, and the imaginary ones are left out.", "In VASP's runs for the vibrations, the gap between the wave vectors of the ground state's edges is 4.02 eV before any shift."]}, "run_times": {"this_property": ["Our DFT code, r²SCAN single point (18 atoms, 40 k-points): 8 s on 4 vCPUs (Intel Xeon).", "Our DFT code, r²SCAN DFPT permittivity and Born charges with their ground state (18 atoms, 40 k-points, 48-point k-mesh for the field's response in a reduced basis): 87 s on 16 vCPUs (Intel Xeon).", "The learned potential PET-OMAD, relaxation, and quasi-harmonic phonons in supercells (18-atom unit cell): 97 s on 16 vCPUs (AMD EPYC).", "The learned potential PET-MAD, relaxation, and quasi-harmonic phonons in supercells (18-atom unit cell): 2.4 min on 16 vCPUs (AMD EPYC).", "Our DFT code, r²SCAN single point with band energies (18 atoms, 40 k-points, bands at 1 k-point): 18 s on 4 vCPUs (Intel Xeon)."]}}